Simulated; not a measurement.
{"material": "amorphous Ca₃₆Al₃₃Si₃₁ oxide", "nominal_atomic_percent": {"Al": 13.33, "Ca": 14.55, "O": 59.6, "Si": 12.53}, "how_its_cells_were_made": "The learned potential PET-MAD-S 1.6 cooled 6 melts of about 103 atoms (starting temperature 3900 to 4100 K) at 86 to 91 K/ps, with its pressure corrected to DFT's, to 45% of their starting temperature, and then to 300 K in a few ps. VASP, in r²SCAN+rVV10 without spin, then relaxed each glass's atoms and volume at 0 K. Springs kept the hot anions from pairing. So fast a quench leaves more disorder than a real glass has, and the composition may really crystallise or unmix.", "cells": 6, "density": {"method": "The volume that VASP's r²SCAN+rVV10 gave after the learned potential's quench.", "known_error": "It was 4% from the measured density (root mean square) in 45 oxide glasses and dense films.", "g_per_cm3": 2.82}, "thermal_conductivity": {"method": "Calculated by the harmonic theory of Allen and Feldman, in r²SCAN+rVV10 without spin, by our plane-wave PAW DFT code. That relaxed each cell's atoms again at its volume, to 0.003 eV/Å, and found its force constants by perturbation theory, at 500 eV and Γ. They were interpolated to 4×4×4 wavevectors, with the long-ranged forces of the Born charges. A mode's diffusivity sums its couplings to the others by the heat flux, and we gave that sum's delta function a Gaussian's standard deviation of 1.2 to 1.3 meV, which is four spacings of the lower half of the modes. The modes have Bose–Einstein statistics, and the structure is frozen at every temperature. Anharmonicity, the long free paths of sound waves, any electrons' heat and a film's interfaces are left out.", "known_error": "It usually reads low, and it failed its check on films. For about 55 bulk oxide glasses at room temperature, it gave a median 0.8 of the measured value, and 0.65 to 1.1 for eight in ten. About a quarter of those were measured as diffusivities, which we multiplied by our own heat capacities. For 19 oxide and nitride films the median was 0.8 too, but that range was 0.5 to 1.6, and it predicted the changes between one laboratory's films no better than assuming none. In–Zn and In–Ga–Zn oxides read 0.45 to 0.75, and no oxide of Hf or Zr could be checked. Other temperatures are nearly unchecked, and the cold values can be much lower still, as Si₃N₄'s was at 100 K.", "numerical_tests": "In tests on three to fourteen oxide cells each, other k-points, a higher cutoff or HSE06 moved the value at 300 K by under 2%. Twice the atoms moved Al₂O₃'s by 2%, and SiO₂'s by −1 ± 8%. VASP's force constants, with our own sum, agreed within 3% in two cells.", "cautions": ["Some of these results are doubtful; see the notes after them."], "at_300_k_w_per_m_k": 0.91, "its_standard_error_over_the_cells": 0.02, "by_cell_at_300_k_w_per_m_k": {"1": 0.94, "2": 0.854, "3": 0.889, "4": 0.969, "5": 0.866, "6": 0.945}, "thermal_diffusivity_at_300_k_mm2_per_s": 0.432, "by_temperature_w_per_m_k": {"100 K": 0.469, "150 K": 0.651, "200 K": 0.771, "250 K": 0.852, "300 K": 0.91, "400 K": 0.985, "500 K": 1.03, "600 K": 1.06}, "notes_on_the_results": {"cautions": ["In cell 5, some interpolated modes away from Γ are imaginary, and are left out."]}}, "minimum_thermal_conductivity": {"method": "Cahill and Pohl's formula, for comparison, with the speeds of sound from Voigt's averages of VASP's r²SCAN+rVV10 elastic constants. For those a learned potential proposed how the ions follow a strain.", "known_error": "For about 75 oxides and nitrides, the value at 300 K was a median 1.0 times the measured one, and 0.7 to 1.6 for eight in ten. Such cells' Young's moduli average about a fifth under the measured ones, so the speeds are probably a tenth low.", "longitudinal_and_transverse_speeds_km_per_s": [6.01, 3.32], "at_300_k_w_per_m_k": 1.1, "at_high_temperature_w_per_m_k": 1.3}, "thermodynamics": {"method": "Our harmonic sums over the same r²SCAN+rVV10 modes of our DFT code, at constant volume.", "known_error": "They weren't checked against measurements. They leave out anharmonicity, expansion, the glass transition and the configurational entropy.", "heat_capacity_j_per_g_k": {"100 K": 0.283, "150 K": 0.44, "200 K": 0.566, "250 K": 0.666, "300 K": 0.746, "400 K": 0.858, "500 K": 0.93, "600 K": 0.976}, "vibrational_entropy_at_300_k_j_per_k_and_mole_of_atoms": 16.4, "zero_point_energy_mev_per_atom": 86.0}, "vibrations": {"method": "Our sums over the same harmonic r²SCAN+rVV10 modes and Allen–Feldman diffusivities of our DFT code, with the cells pooled. A participation ratio is 1 where all atoms share a mode's energy equally.", "known_error": "They weren't checked against measurements. In four cells of various glasses, VASP's wavenumbers agreed within about 5 cm⁻¹ (root mean square). So small a cell describes the lowest band poorly, and overstates a localised mode's participation ratio.", "columns": ["per cent of the modes", "their mean diffusivity in mm²/s", "per cent of the conductivity at 300 K", "their mean participation ratio at Γ", "per cent of the infrared intensity at Γ, by the Born charges of every cell"], "by_wavenumber_per_cm": {"0 to 100": [5.6, 0.841, 16.0, 0.35, 0.8], "100 to 200": [15.9, 0.594, 31.2, 0.4, 3.8], "200 to 300": [16.1, 0.478, 23.5, 0.44, 7.3], "300 to 400": [13.4, 0.371, 13.7, 0.45, 8.3], "400 to 500": [11.3, 0.278, 7.5, 0.4, 11.4], "500 to 600": [7.5, 0.207, 3.1, 0.3, 5.4], "600 to 700": [6.7, 0.188, 2.1, 0.26, 7.1], "700 to 800": [5.3, 0.129, 0.9, 0.18, 9.9], "800 to 900": [5.6, 0.099, 0.5, 0.1, 16.0], "900 to 1000": [6.8, 0.152, 0.8, 0.14, 17.3], "1000 to 1100": [5.1, 0.195, 0.6, 0.12, 11.6], "1100 to 1200": [0.6, 0.12, 0.0, 0.04, 1.2]}}, "dielectric_response": {"method": "Perturbation theory in r²SCAN+rVV10 by our DFT code, on a shifted 2×2×2 mesh, with the ions' part from the harmonic modes at Γ. One soft mode can dominate that part in a cell, so these are medians over every cell.", "known_error": "These weren't themselves checked against measurements. In 356 oxide cells both constants were a median 2% above those of a method in VASP, whose static constant erred by about 25% against measured oxides. That one was 1.6 to 1.8 times too high for five of nine films with much La or Zr, and only 0.4 to 0.6 of the four highest measured constants, those of Nb₂O₅, SrTa₂O₆, LaLuO₃ and a bismuth borate.", "electronic_dielectric_constant": 2.68, "static_dielectric_constant": 8.58, "mean_born_charges_e": {"Al": 2.59, "Ca": 2.35, "O": -1.79, "Si": 3.0}}, "run_times": ["r²SCAN+rVV10 relaxation, perturbation theory with a field and Allen–Feldman sums in our DFT code, 6 runs (99 to 104 atoms): 397 to 507 s each on 16 vCPUs (AMD EPYC)."]}